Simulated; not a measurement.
{"formula": "Si", "space_group": "Fd-3m", "property": "point defect", "of": {"defect": "interstitial N"}, "method": {"name": "HSE06 supercell at one k-point, with the atoms relaxed from where r²SCAN left them after a search in PBEsol, and corrected for its size, with r²SCAN's changes of energy in a larger supercell of 128 atoms", "program": "VASP 6.6.1, with our DFT code for the band gap and the permittivities, and pydefect 0.10.1 for the correction", "known_error": "This sort of defect wasn't checked systematically, but donors' levels deeper than 0.1 eV were 0.3 eV from measured ones on average, and anion vacancies' 0.5 eV; those tests had no larger supercell and no relaxation in the hybrid. This method failed a later check on impurities of many sorts, though it would have passed without the cases in Ge. It missed 11 of 52 measured levels, and we allowed at most a fifth. With each missed one put at a band edge, it was off by 17% of the gap on average, and a guess of mid-gap by 24%. That leaves out 54 more, which it hadn't settled or hadn't been run for. Of the 33 in hosts other than Ge it missed 2, and was off by 9%, against that guess's 24%."}, "notes": ["Each charge's spin was chosen at a k-point that splits degenerate levels, and in PBEsol unless another came close there, so a higher one may be the true one. Only its likeliest places were calculated, so a lower one may have been missed. Only the nearest neighbours are listed, so longer bonds may be left out."], "caution": "Some of these results are doubtful; see the notes after them.", "structure": {"origin_choice": 2, "cell": {"a": 5.444}, "sites": [["Si", "8a", 0.125, 0.125, 0.125]], "relaxed_in": "r²SCAN", "starting_structure": "a measured one from the Crystallography Open Database"}, "values": {"host_band_gap_eV": 1.15}, "ground_state": {"method": "r²SCAN", "program": "our DFT code", "energy_above_hull_meV_per_atom": 0, "magnetic_order": "none"}, "notes_on_the_results": {"notes": ["Charges from +1 to −3 were calculated, in a supercell of 54 atoms whose images lie 11.5 Å apart. There, at one mean-value k-point, away from Γ, VASP relaxed 16 defect structures with PBEsol, and then, with r²SCAN, the best at each charge that the defect held. A relaxation stops, often at its first step in the second functional, once it is predicted to gain under 4 meV more in the first or 8 meV in the second, and that gain is counted. One that runs out of steps may have up to 50 meV left. The size correction (after Kumagai and Oba) uses a static permittivity of 11.7.", "VASP then relaxed the perfect cell and five of the defect's structures in HSE06, on the same lattice. The perfect cell's atoms hardly moved. The valence-band top is the perfect cell's highest level, moved by r²SCAN's step from its k-point to the true top, and the gap of 1.1 eV is HSE06's by our DFT code.", "With r²SCAN, VASP also relaxed the states that are stable or nearly so in a larger supercell, of 128 atoms whose images lie 15.4 Å apart, and corrected them likewise. That changed their energies by +0.10 eV at +1, +0.10 eV at 0 and +0.16 eV at −1. HSE06 wasn't run in that cell, and its energies at those charges are given the same changes.", "As the Fermi level rises through the gap, the defect's charge goes from +1 to 0, then −1. (+1/0) lies 0.60 eV above the valence-band top and 0.55 eV below the conduction-band bottom. (0/−1) lies 0.96 eV above the valence-band top and 0.18 eV below the conduction-band bottom.", "Counting from the valence-band top, the study from r²SCAN's energies, in the same gap, has (+1/0) at 0.53 eV; (0/−1) at 0.93 eV.", "At a charge of −1, it has 3 Si at 1.72 to 1.84 Å. At a charge of 0, with one unpaired electron and 40% of the atoms' spin on one Si, it has 3 Si at 1.72 to 1.77 Å, and one Si atom has moved 0.7 Å away from it. At a charge of +1, it has 3 Si at 1.70 to 1.77 Å.", "The defect's own relaxation in HSE06 gained 0.01 eV at +1, 0.01 eV at 0, 0.01 eV at −1, 0.01 eV at −2 and 0.02 eV at −3.", "At a charge of 0 the defect can capture a hole from the valence-band top, which frees 0.60 eV. The atoms then move, by 2.3 amu^½ Å in mass-weighted distance, and give 0.33 eV to phonons, so the emission peaks at 0.26 eV. Of that relaxation, 0.02 eV is the correction for the cell's size, mostly for the ions' polarisation beyond it. The motion and its forces are only those within the cell. By the forces that set off that motion, the phonons' mean energy is 40 meV, and so the Huang–Rhys factor is 8.4. That makes the band 0.27 eV wide at half its height in the cold, and 0.34 eV at 300 K. The two states' parabolas cross 0.05 eV up, which is the classical barrier to capture without light. Any error in HSE06's gap passes into these energies. Stiff modes rule the phonons' mean energy, so the Huang–Rhys factor is a lower bound. By these energies so much of what the capture frees goes to phonons that it would hardly give light, so its peak and width are only for information. In our one test, HSE06 put the emission of C in GaN 0.6 eV too low.", "The functionals r²SCAN, HSE06 and DD-RSH-CAM agree that this defect can turn positive (a donor level) or negative (an acceptor level), and that it is stable at a charge of +1, 0 and −1. A level counts here however deep it is, and needn't dope the crystal. Of the levels that can be compared, (+1/0) differs most: r²SCAN, HSE06 and DD-RSH-CAM put it 46%, 52% and 53% of the way up their gaps, and differ by 7% of the gap. These results aren't independent: each hybrid starts from r²SCAN's structures and spins and tries no other charge, and r²SCAN takes HSE06's band edges.", "Across a series of dopants between the atoms in this crystal, r²SCAN, HSE06 and DD-RSH-CAM mostly agree on the trend of the levels that all three give as values. Among 7 dopants, 17 pairs of those levels have the same charges and lie at least 5% of the gap apart in some functional, and all three put 15 of these pairs in the same order. That leaves out any level that one of them doesn't settle, on which they may agree less. On whether a dopant can turn positive, negative, both or neither anywhere in the gap, they agree for 14 of the 14 whose stable charges all three give.", "The remaining notes are on the crystal's structure and ground state.", "At its size, the gap in r²SCAN is typically 20 to 40% too narrow, by our tests, and can be under half the real one."]}, "run_times": {"this_property": ["Our DFT code, r²SCAN single point (2 atoms, 6×6×6 k-mesh): 5 s on 4 vCPUs (Intel Xeon).", "Our DFT code, HSE06 single point with band energies (2 atoms, 7×7×7 k-mesh, bands at 3 k-points): 4 s on 16 vCPUs (Intel Xeon).", "Our DFT code, r²SCAN single point with band energies (2 atoms, 432 k-points, bands at 4 k-points): 5 s on 4 vCPUs (Intel Xeon).", "Our DFT code, r²SCAN DFPT Γ-point phonons, permittivity and Born charges with their ground state (2 atoms, 7×7×7 k-mesh, 12×12×12 k-mesh for the density and further k-points of its own for the field's response): 14 s on 4 vCPUs (Intel Xeon).", "pydefect, finite-size charge corrections, 26 runs: 1 to 5 s each on 4 vCPUs (AMD EPYC), summing to 72 s.", "Its runs, timed or not, include those on the perfect crystal, and the semilocal search for the defect's structures."]}}